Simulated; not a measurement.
{"formula": "BaSrPb2Br8", "space_group": "Pmmm", "property": "spin–orbit splittings at the band edges", "method": {"name": "r²SCAN with spin–orbit coupling", "program": "dft", "known_error": "In our tests on 11 semiconductors with no atom heavier than tellurium, r²SCAN's split-off energies were typically 5% under the measured ones (in Carrier and Wei, arXiv:cond-mat/0403409), while its gaps are usually too narrow, and its spin splittings have had only one test against measurement (Sakano et al., arXiv:1205.3005)."}, "notes": ["The bands, and so the gap, were made self-consistent with spin–orbit coupling, with no atom moved.", "The crystal has an inversion, which with time reversal keeps every level twofold, so no band's spins are split.", "The ground state's gap with the coupling is from another run, whose band edges were sought in another way.", "Coordinates of k are in the reciprocal axes of the conventional cell.", "The remaining notes are on the crystal's structure and ground state.", "Without spin–orbit coupling, the gap in r²SCAN+rVV10 of a halide of Tl or Pb is typically about 10% too narrow.", "With spin–orbit coupling a gap in r²SCAN+rVV10 is usually too narrow, so it needn't be nearer the real one than the gap without."], "caution": "The crystal's structure or ground state is in some doubt; see the notes after the results.", "structure": {"cell": {"a": 5.253, "b": 7.417, "c": 10.442}, "sites": [["Ba", "1a", 0, 0, 0], ["Sr", "1c", 0, 0, 0.5], ["Pb", "2t", 0.5, 0.5, 0.2548], ["Br", "2o", 0.5, 0.2612, 0], ["Br", "2p", 0.5, 0.2488, 0.5], ["Br", "4u", 0, 0.256, 0.2575]], "relaxed_in": "r²SCAN+rVV10", "starting_structure": "a calculated one from the Alexandria database"}, "values": {"r²SCAN_gap_without_the_coupling_eV": 3.04, "r²SCAN_gap_with_the_coupling_eV": 2.6, "valence_top_at": "zone-boundary point k = (0.5, 0, 0)", "conduction_bottom_at": "zone-boundary point k = (0, 0.5, 0)", "valence_spin_splitting_meV": 0, "valence_spin_splitting_coefficient_α_eV_Å": 0, "conduction_spin_splitting_meV": 0, "conduction_spin_splitting_coefficient_α_eV_Å": 0}, "ground_state": {"method": "r²SCAN+rVV10", "program": "dft", "energy_above_hull_meV_per_atom": 41, "magnetic_order": "none"}, "notes_on_the_results": {"notes": ["Without the coupling, neither edge is a threefold level that lies clear of the other bands, so no split-off energy is given.", "The remaining notes are on the crystal's structure and ground state.", "The crystal's relaxation moved far from the starting structure.", "The crystal's relaxation began in space group P2/m with 12 atoms in the primitive cell, and ended within 0.03 Å of the higher symmetry of space group Pmmm."]}, "run_times": {"this_property": ["r²SCAN single point, 2 runs (12 atoms): 20 s (24 k-points) and 50 s (96 k-points) on 4 vCPUs (Intel Xeon).", "r²SCAN single point with band energies (12 atoms, 24 k-points, bands at 68 k-points): 13 s on 16 vCPUs (Intel Xeon).", "r²SCAN single point with band energies (12 atoms, 24 k-points, bands at 38 k-points): 30 s on 4 vCPUs (Intel Xeon).", "r²SCAN+SOC single point with band energies (12 atoms, 24 k-points, with a search for the band edges over many further k-points): 32 s on 16 vCPUs (Intel Xeon).", "Together these used 19 vCPU-minutes."]}}